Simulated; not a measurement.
{"formula": "FePS3", "space_group": "C2/m", "property": "relaxed structure and ground state", "method": {"name": "vdW-DF3-opt2", "program": "VASP 6.6.1", "in_general": "The crystal is relaxed with density functional theory in VASP, a plane-wave PAW code, using vdW-DF3-opt2, a nonlocal van der Waals functional, with spin. DFT starts from a learned potential's guess (PET-MAD or PET-OMat) where that lies near the starting structure, and from the starting structure too where the guess goes far. A few collinear magnetic orders are tried wherever a moment survives, and the relaxation keeps the starting symmetry unless such an order lowers it. All this is at 0 K, for perfectly ordered crystals, without zero-point energy, spin–orbit coupling or a Hubbard U. VASP gives the energies, forces and stresses, and our own optimiser moves the atoms and the cell, with the stress corrected for the finite cutoff."}, "values": {"volume_Å3_per_atom": 16.74, "density_g_per_cm3": 3.63, "formation_energy_eV_per_atom": -0.319, "band_gap_eV": 0.05, "least_direct_gap_eV": 0.17, "magnetic_order": "none"}, "structure": {"cell": {"a": 5.757, "b": 9.951, "c": 6.175, "beta": 108.89}, "sites": [["Fe", "4g", 0, 0.1668, 0], ["P", "4i", 0.4338, 0, 0.8151], ["S", "4i", 0.217, 0, 0.2357], ["S", "8j", 0.2651, 0.3159, 0.2341]], "relaxed_in": "vdW-DF3-opt2", "starting_structure": "a measured one from the Crystallography Open Database", "before_relaxation": {"space_group": "C2/m", "cell": {"a": 5.934, "b": 10.28, "c": 6.772, "beta": 107.2}, "sites": [["Fe", "4g", 0, 0.1672, 0], ["P", "4i", 0.4429, 0, 0.8292], ["S", "4i", 0.2508, 0, 0.2474], ["S", "8j", 0.2481, 0.3341, 0.2479]]}}, "measured": ["Measured at an unlisted temperature: a = 5.934 Å, b = 10.280 Å, c = 6.772 Å and β = 107.20° (Klingen et al., Zeitschrift für anorganische und allgemeine Chemie 401, 97, 1973; COD 1527654). The relaxed volume is 15.2% smaller. In the measured cell, the relaxed fractional coordinates put every atom within 0.25 Å of its measured place. One Fe atom's 6 nearest S in the measured crystal lie at a mean of 2.55 Å, and in the relaxed one the same atoms lie at a mean of 2.28 Å. One P atom's 3 nearest S in the measured crystal lie at a mean of 2.03 Å, and in the relaxed one the same atoms lie at a mean of 2.13 Å. Either the calculation or the measurement may be at fault, since published coordinates are often much less sure than the cell."], "notes_on_the_results": {"notes": ["Relaxed FePS₃: space group C2/m, 10 atoms in the primitive cell, 16.74 Å³ per atom, 3.63 g/cm³", "Neighbours: Fe has 6 S (4 at 2.28 and 2 at 2.29 Å) [FeS₆ octahedron, angles 87 to 99°]. P has 3 S at 2.13 Å and 1 P at 2.16 Å. S1 has 1 P at 2.13 Å and 2 Fe at 2.29 Å. S2 has 1 P at 2.13 Å and 2 Fe at 2.28 Å. The shortest Fe–Fe distance is 3.32 Å.", "The strongest bonds, judged by their lengths, form layers, and the shortest contact between those is P–S at 3.39 Å.", "DFT ends in this structure both from the starting structure and from a learned potential's guess.", "Formation energy: −0.319 eV per atom, from ferromagnetic bcc Fe (space group Im-3m), black P (space group Cmce; measured enthalpies usually start from red P or else from white P, which lies higher) and orthorhombic S₈ (space group Fddd).", "Magnetism: no moments.", "This is the lowest state found from 24 collinear starts. With each relaxed and with the full k-points, this state lies 213 meV per Fe below parallel spins.", "Band gap (vdW-DF3-opt2): 0.05 eV, indirect, from a point near k = (0.2, 0.4, 0.3) to a point near k = (0.48, 0.02, −0.46). The least direct gap is 0.17 eV, at a point near k = (0.43, 0.03, −0.43). Here k is in the reciprocal axes of the conventional cell."]}, "run_times": {"this_calculation": ["VASP, vdW-DF3-opt2 single point, 15 runs (10 atoms, light settings): from 23 s (3×3×3 k-mesh, spin-polarised) to 3.8 min (180 k-points, spin-polarised) on 16 vCPUs, summing to 32 min.", "VASP, vdW-DF3-opt2 single point, 17 runs (20 atoms, spin-polarised, light settings): from 2.4 min (80 k-points) to 5.7 min (90 k-points) on 32 vCPUs, summing to 69 min.", "The learned potential PET-OMat, finite-difference Hessian to precondition DFT's relaxation, 10 runs: from 9 s (20 atoms) to 14 s (10 atoms) on 4 vCPUs (Intel Xeon), summing to 1.8 min.", "VASP, vdW-DF3-opt2 relaxation, 7 runs (10 atoms): from 3.1 min (63 k-points, 3 steps) to 42 min (5×5×5 k-mesh, spin-polarised, 13 steps) on 16 vCPUs, summing to 1.7 h.", "VASP, vdW-DF3-opt2 relaxation, 3 runs (20 atoms, spin-polarised): from 17 min (147 k-points, 3 steps) to 26 min (64 k-points, 6 steps) on 32 vCPUs, summing to 61 min.", "VASP, vdW-DF3-opt2 single point with band energies (10 atoms, 135 k-points, bands at 324 k-points): 4.6 min on 16 vCPUs (Intel Xeon).", "Together these used 107 vCPU-hours."]}}